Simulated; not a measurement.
{"material": "amorphous Si₇₅Al₂₅ oxynitride with 71% N", "family": "silicate glasses and oxynitrides", "design": {"base": "Si", "second": "Al", "second_percent": 25, "third": null, "third_percent": 0, "fourth": null, "fourth_percent": 0, "nitrogen": 71}, "nominal_atomic_percent": {"Al": 10.49, "N": 41.22, "O": 16.83, "Si": 31.46}, "method": "One cell of this glass, which learned potentials quenched from the melt and DFT then relaxed. One cell's values scatter about the glass's. Springs kept the hot anions from pairing. So fast a quench leaves more disorder than a real glass has, and the composition may really crystallise or unmix. VASP then calculated the cells in r²SCAN+rVV10 at one k-point, without spin. A cell counts as relaxed if no force is over 0.15 eV/Å. A learned potential proposes how the ions follow a strain or a field, and directions in which it slides are pinned. That can leave one cell's modulus a fifth too high. The moduli are Voigt's averages, an upper bound. Neighbours are counted within 1.32 times the cation's usual distance to its three nearest anions, and their means are over the cations. The mean bond length averages each kind of bond's median. The formation energy is from the elements' crystals and molecules, whose runs had their own cutoff and k-meshes, with no correction. The electrons' responses are plain r²SCAN's. The spectrum is of independent electrons on a finer mesh, with the empty bands raised by HSE06's shift. Tauc's line is fitted where α is 30,000 to 200,000 per cm, and no gap is given where it ends well below the cells' lowest transitions. The index is at 633 nm, from ε∞ in a finite field, with that spectrum's dispersion.", "check_against_measurements": {"summary": "Against measurements on dense films and bulk glasses of oxides and oxynitrides, this method's mean error, and its root-mean-square error in a change, were: density 1% low and 5% (45 cases); Young's modulus 18% low and 21% (29 cases); index 1% high and 3% (34 cases); dielectric constant κ 3% low and 37% (76 cases); Tauc gap 13% low and 23% (31 cases, and 1 with no value). Over amorphous materials of all sorts, they were 1% high and 2% for 50 bond lengths, and 1% high and 13% for 53 coordination numbers. No formation energy or thermal conductivity was compared.", "properties": {"density": {"bar": "met", "least_change_taken_as_resolved": "12%"}, "Young's modulus": {"bar": "missed, with an error in a change of 21% (23% among films), against a bar of 11% and 64% for predicting no change", "least_change_taken_as_resolved": "26%"}, "refractive index": {"bar": "missed, with an error in a change of 4.1% among films, against a bar of 3.5% and 19% for predicting no change", "least_change_taken_as_resolved": "7%"}, "dielectric constant κ": {"bar": "missed, with an error in a change of 37% (45% among films), against a bar of 15% and 90% for predicting no change", "least_change_taken_as_resolved": "45%"}, "Tauc gap": {"bar": "missed, with an error in a change of 23%, against a bar of 9% and 39% for predicting no change", "least_change_taken_as_resolved": "26%"}, "mean bond length": {"bar": "missed, with an error in a change of 2.7% among films, against a bar of 2% and 22% for predicting no change", "least_change_taken_as_resolved": "4%"}, "mean coordination number": {"bar": "missed, with an error in a change of 13% (15% among films), against a bar of 10% and 69% for predicting no change", "least_change_taken_as_resolved": "17%"}}}, "atoms_in_the_cell": {"Al": 11, "N": 41, "O": 17, "Si": 31}, "density_g_per_cm3": 2.932, "youngs_modulus_gpa": 205.291, "mean_coordination": 4.095, "mean_bond_length_angstrom": 1.762, "formation_energy_ev_per_atom": -1.612, "static_dielectric_constant": 7.775, "refractive_index": 1.897, "tauc_gap_ev": 5.098, "bulk_modulus_gpa": 140.223, "shear_modulus_gpa": 81.725, "electronic_dielectric_constant": 3.511, "hse06_gap_between_levels_at_gamma_ev": 4.428, "failures": [], "structure_from_the_learned_potential": {"cubic_cell_side_angstrom": 10.474, "positions_angstrom": {"Al": [[0.192, 9.549, 2.763], [8.997, 6.835, 10.462], [4.64, 10.425, 5.246], [1.12, 0.512, 7.662], [4.435, 4.378, 2.111], [7.547, 3.776, 4.678], [9.746, 2.82, 2.532], [1.794, 4.139, 3.214], [0.414, 6.26, 5.955], [9.313, 0.904, 4.765], [0.684, 1.729, 0.139]], "N": [[3.693, 7.358, 2.09], [1.657, 8.747, 2.12], [2.654, 4.112, 1.446], [2.199, 6.453, 5.481], [6.406, 3.457, 7.236], [2.757, 0.051, 8.33], [0.262, 4.584, 6.835], [10.102, 8.315, 10.219], [5.86, 9.275, 6.052], [6.334, 8.379, 1.81], [8.355, 4.233, 2.998], [9.854, 6.076, 4.417], [8.587, 6.548, 1.856], [6.61, 0.805, 1.617], [7.331, 5.391, 5.573], [8.525, 9.995, 5.552], [7.635, 7.874, 4.168], [8.787, 2.581, 5.841], [3.572, 4.309, 3.959], [6.132, 10.443, 3.896], [9.225, 1.915, 0.773], [9.948, 5.952, 9.141], [3.748, 8.217, 7.23], [0.468, 0.271, 4.079], [8.884, 3.274, 8.551], [6.067, 8.901, 8.767], [0.657, 3.02, 4.3], [6.02, 6.641, 7.689], [0.396, 3.657, 10.021], [6.015, 2.859, 3.905], [1.597, 6.403, 0.187], [9.426, 7.41, 6.429], [1.094, 1.918, 1.908], [4.439, 4.591, 6.492], [8.931, 9.477, 2.118], [4.324, 1.784, 5.774], [8.494, 1.506, 3.199], [3.335, 9.174, 4.583], [5.855, 5.523, 1.948], [0.323, 4.722, 2.134], [3.123, 1.794, 3.305]], "O": [[4.131, 9.963, 2.094], [0.167, 0.451, 9.371], [3.939, 2.533, 8.358], [7.394, 6.847, 10.087], [0.793, 1.991, 6.881], [0.48, 9.706, 6.729], [8.815, 9.422, 8.089], [1.462, 7.833, 8.222], [4.938, 6.885, 10.315], [4.573, 6.798, 5.086], [7.975, 4.337, 0.388], [2.949, 8.592, 10.118], [2.726, 1.567, 0.038], [7.263, 1.089, 8.013], [5.235, 0.696, 9.633], [4.635, 2.732, 1.502], [8.029, 10.306, 10.204]], "Si": [[5.737, 9.941, 2.215], [7.921, 8.102, 2.494], [4.731, 2.954, 6.996], [1.413, 1.537, 3.571], [9.562, 5.518, 2.932], [6.764, 1.505, 3.221], [3.728, 1.155, 9.192], [7.454, 5.068, 1.765], [2.786, 8.809, 8.497], [1.266, 4.782, 0.687], [2.431, 7.71, 0.933], [3.309, 7.793, 5.606], [7.831, 2.531, 7.412], [9.476, 9.075, 6.628], [6.138, 7.253, 9.278], [0.062, 3.113, 5.981], [7.107, 9.351, 4.944], [10.2, 4.44, 8.431], [6.114, 5.174, 6.77], [0.625, 7.154, 9.411], [9.002, 3.24, 10.234], [3.629, 5.449, 5.278], [5.459, 8.258, 7.273], [5.25, 7.063, 1.448], [8.432, 6.696, 5.216], [4.295, 2.661, 4.291], [3.027, 2.332, 1.559], [8.305, 0.563, 1.491], [3.191, 8.861, 2.924], [9.474, 9.694, 9.507], [6.628, 0.006, 9.083]]}}, "structure_relaxed_by_dft": {"cubic_cell_side_angstrom": 10.448, "positions_angstrom": {"Al": [[0.19, 9.521, 2.771], [8.962, 6.816, 10.425], [4.615, 10.406, 5.236], [1.117, 0.514, 7.634], [4.435, 4.337, 2.101], [7.532, 3.773, 4.66], [9.743, 2.826, 2.538], [1.797, 4.164, 3.215], [0.404, 6.253, 5.937], [9.28, 0.915, 4.747], [0.705, 1.709, 0.142]], "N": [[3.682, 7.341, 2.088], [1.641, 8.715, 2.11], [2.664, 4.099, 1.451], [2.187, 6.445, 5.45], [6.388, 3.461, 7.256], [2.765, 0.058, 8.282], [0.279, 4.578, 6.818], [10.066, 8.288, 10.188], [5.843, 9.266, 6.048], [6.314, 8.362, 1.793], [8.344, 4.217, 2.985], [9.818, 6.07, 4.402], [8.557, 6.529, 1.845], [6.592, 0.808, 1.597], [7.306, 5.374, 5.562], [8.499, 9.98, 5.529], [7.599, 7.86, 4.156], [8.756, 2.584, 5.817], [3.57, 4.297, 3.96], [6.094, 10.423, 3.881], [9.23, 1.891, 0.774], [9.913, 5.934, 9.109], [3.736, 8.183, 7.216], [0.46, 0.276, 4.084], [8.883, 3.244, 8.527], [6.067, 8.872, 8.761], [0.646, 3.028, 4.277], [6.015, 6.628, 7.667], [0.415, 3.639, 9.996], [6.011, 2.858, 3.906], [1.622, 6.376, 0.156], [9.39, 7.397, 6.416], [1.122, 1.906, 1.91], [4.426, 4.585, 6.482], [8.912, 9.452, 2.109], [4.328, 1.783, 5.787], [8.468, 1.495, 3.176], [3.326, 9.162, 4.568], [5.839, 5.495, 1.938], [0.333, 4.721, 2.124], [3.126, 1.782, 3.331]], "O": [[4.107, 9.951, 2.074], [0.176, 0.448, 9.339], [3.911, 2.556, 8.367], [7.35, 6.763, 10.084], [0.791, 1.991, 6.854], [0.487, 9.682, 6.702], [8.794, 9.416, 8.062], [1.451, 7.813, 8.192], [4.901, 6.859, 10.284], [4.571, 6.785, 5.072], [7.95, 4.285, 0.383], [2.935, 8.6, 10.096], [2.712, 1.555, 0.043], [7.236, 1.09, 7.986], [5.221, 0.7, 9.609], [4.625, 2.685, 1.513], [8.006, 10.286, 10.172]], "Si": [[5.712, 9.924, 2.188], [7.896, 8.085, 2.482], [4.717, 2.959, 7.005], [1.419, 1.531, 3.58], [9.54, 5.511, 2.917], [6.738, 1.505, 3.202], [3.714, 1.156, 9.174], [7.438, 5.047, 1.747], [2.774, 8.79, 8.472], [1.285, 4.767, 0.678], [2.428, 7.685, 0.924], [3.301, 7.782, 5.587], [7.811, 2.532, 7.395], [9.451, 9.06, 6.602], [6.117, 7.222, 9.261], [0.06, 3.118, 5.957], [7.078, 9.337, 4.933], [10.19, 4.422, 8.414], [6.097, 5.161, 6.762], [0.62, 7.132, 9.384], [8.999, 3.206, 10.209], [3.621, 5.441, 5.263], [5.447, 8.242, 7.262], [5.233, 7.035, 1.443], [8.394, 6.684, 5.205], [4.294, 2.66, 4.305], [3.006, 2.305, 1.583], [8.29, 0.566, 1.505], [3.173, 8.841, 2.91], [9.452, 9.668, 9.482], [6.619, 0.005, 9.066]]}}, "run_times": ["melt and quench on the learned potential PET-MAD-S 1.6 (with VASP's single points, to correct its pressure), 6 runs (98 to 100 atoms): 3,131 to 7,920 s each on 4 vCPUs (AMD EPYC, Intel Xeon).", "r²SCAN+rVV10 relaxation in VASP, 6 runs (98 to 100 atoms): 216 to 509 s each on 16 vCPUs (AMD EPYC, Intel Xeon).", "r²SCAN response to a field in VASP, 4 runs (98 to 100 atoms): 552 to 661 s each on 16 vCPUs (AMD EPYC, Intel Xeon).", "r²SCAN+rVV10 force constants in VASP, 4 runs (98 to 100 atoms): 385 to 934 s each on 16 vCPUs (AMD EPYC, Intel Xeon).", "r²SCAN+rVV10 elastic constants in VASP, 6 runs (98 to 100 atoms): 554 to 1,428 s each on 16 vCPUs (AMD EPYC, Intel Xeon).", "HSE06 levels in VASP, 4 runs (98 to 100 atoms): 115 to 130 s each on 16 vCPUs (AMD EPYC, Intel Xeon).", "r²SCAN optical spectrum in VASP, 4 runs (98 to 100 atoms): 428 to 830 s each on 16 vCPUs (AMD EPYC, Intel Xeon)."]}